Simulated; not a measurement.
{"formula": "MgZn2MnO4", "space_group": "I-42m", "property": "band gap and magnetic moments under pressure", "method": {"name": "r²SCAN+U (U = 1.7 eV on Mn), from cells of slightly less and more volume with the shape and atoms relaxed, at 0 K", "program": "dft", "known_error": "In our tests of r²SCAN on nine mostly stiff crystals without moments, the gap's dE/d ln V was on average 1.0 eV from the measured one and its dE/dP 7 meV per GPa, though a soft crystal's error per GPa can be many times that, and those tests say nothing of a magnet's slopes."}, "notes": ["The remaining notes are on the crystal's structure and ground state.", "In our tests on oxides of divalent Mn or Ni, the gap in r²SCAN with a U was mostly too narrow, by up to 1.8 eV.", "r²SCAN+U can choose the wrong magnetic order, or give one to a crystal that really has none."], "caution": "Some of these results are doubtful; see the notes after them.", "structure": {"cell": {"a": 4.625, "c": 9.12}, "sites": [["Mg", "2a", 0, 0, 0], ["Zn", "4d", 0, 0.5, 0.25], ["Mn", "2b", 0, 0, 0.5], ["O", "8i", 0.2415, 0.2415, 0.1275]], "relaxed_in": "r²SCAN+U (U = 1.7 eV on Mn)", "starting_structure": "a calculated one from the Alexandria database"}, "values": {"gap_slope_with_pressure_meV_per_GPa": 6.2, "gap_slope_with_log_volume_eV": -0.85, "least_direct_gap_slope_with_log_volume_eV": -1.1, "log_moment_slope_with_log_volume": 0.03, "hydrostatic_bulk_modulus_GPa": 136}, "ground_state": {"method": "r²SCAN+U", "program": "dft", "energy_above_hull_meV_per_atom": 50, "band_gap_eV": 1.3, "magnetic_order": "antiferromagnetic"}, "notes_on_the_results": {"notes": ["With 2% less and more volume (steps of 0.02 in ln V), and the shape and atoms relaxed, in the same magnetic order, the pressure changes by +2.82 and −2.60 GPa, which is a bulk modulus of 136 GPa. Each 1% of volume changes a by 0.30% and c by 0.39%.", "The r²SCAN+U gap changes by +15 meV when squeezed and by −18 meV when stretched, so dE/d ln V is −0.85 eV and dE/dP is 6.2 meV per GPa.", "The least direct gap changes by +22 meV when squeezed and by −23 meV when stretched, so its dE/d ln V is −1.10 eV and its dE/dP is 8.1 meV per GPa.", "The integral of the spin density's size, which is 0.62 μB per atom, changes by −0.06% when squeezed and by +0.05% when stretched, so d ln m/d ln V is 0.03.", "A slope of under 1 eV in the volume is within the method's error, so even its sign is unsure."]}, "run_times": {"this_property": ["r²SCAN+U relaxation in a fixed cell, 8 runs (16 atoms, 192 k-points, spin-polarised): from 16 s (1 step) to 31 s (4 steps) on 16 vCPUs (AMD EPYC), summing to 2.9 min.", "r²SCAN+U single point with band energies, 3 runs (16 atoms, 192 k-points, spin-polarised): from 15 s (bands at 34 k-points) to 21 s (bands at 62 k-points) on 16 vCPUs (AMD EPYC), summing to 51 s.", "Together these used 60 vCPU-minutes."]}}